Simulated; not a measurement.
{"property": "core-level binding energies and their shifts (XPS)", "surface": "AlN(10-10), with one NH₂ on each top Al and one H on each top N", "species": "What this step leaves on the surface.", "step": "First ligand exchange, on AlN(10-10), with one NH₂ on each top Al and one H on each top N: Hf(NMe₂)₄ binds at N–H and loses NMe₂ as HNMe₂", "equation": "N–H* + Hf(NMe₂)₄ → N–Hf(NMe₂)₃* + HNMe₂", "notation": "A star marks what is bound to the surface. NMe₂ is dimethylamido.", "molecules": ["Hf(NMe₂)₄, tetrakis(dimethylamido)hafnium (TDMAH)", "HNMe₂, dimethylamine"], "structure_from": "r²SCAN+rVV10 in our DFT code relaxed it, after a search with a learned potential. In that functional the step's energy is -0.89 eV, where a negative one is downhill. That doesn't show that the step occurs, and the product may have lower forms.", "series": ["Core levels after a step on several surfaces: Hf(NMe₂)₄ binds at X–H and loses NMe₂ as HNMe₂, changing the surface", "Core levels after a step on AlN(10-10), with one NH₂ on each top Al and one H on each top N: M(NMe₂)₄ binds at N–H and loses NMe₂ as HNMe₂, changing the central atom M", "Core levels after a step on AlN(10-10), with one NH₂ on each top Al and one H on each top N: HfL₄ binds at N–H and loses L as HL, changing the ligand L"], "slab": "The slab was cut from the bulk crystal, with 4 bilayers and the same ending on its back. That and the lowest 2 bilayers are held. The best arrangements from annealing with the learned potential PET-MAD-S were at most 0.01 eV lower in DFT. Here its cell has 48 Al, 63 N, 53 H, Hf and 6 C in all, on 0.93 nm², which makes 1.08 of the added species per nm².", "definition": "A binding energy is the energy that takes one electron out of that atom's core shell, with the other electrons relaxed and the nuclei held, as in the main line of an X-ray photoelectron spectrum (XPS). It counts from the clean face's vacuum level, with the substrate's own lines held where they are on the clean face, as spectra are aligned in practice. A measured spectrum counts from the sample's Fermi level, and so lies several eV lower, so it's the distances between the lines here, the substrate's included, that compare with one. A shift is this line less the other, so that a positive one is a higher binding energy. Its initial-state part is the change in the depth of the shell's Kohn–Sham level without a hole, and its final-state part is the rest, which is negative where the hole is better screened. Satellites, multiplets and vibrations are left out.", "method": "Plane-wave PAW DFT in VASP 6.6.1, in r²SCAN, HSE06 and PBEsol, all on that one structure, with a cutoff of 450 eV, real-space projectors, Gaussian smearing of 0.05 eV, the Γ point, and the Coulomb kernel cut off across the vacuum. The PAW files are Al_GW, N_GW, H, Hf_sv_GW and C. Each energy is the difference of two self-consistent total energies, with and without the hole (ΔSCF). The hole is spherical and has no spin, and the rest of the core is frozen. The runs have no spin. The electron leaves the slab. Our own classical correction turns the thin slab, with a hole in every cell, into a thick solid with one hole. It treats the hole as a charge in a layered dielectric (after Komsa and Pasquarello, Phys. Rev. Lett. 110, 095505, 2013), whose permittivity is the slab's own answer to a field in r²SCAN. With a hole the bands' fillings are held, with few or no empty bands, so VASP's warnings of too few bands and of their order are expected. The energy is minimised until a step gains under 3 meV, or for at most 16 steps (twice, if those still gain over 30), in PBEsol from the ground state's orbitals, and then in each other functional from the last one's. That aims at the state which grows out of the ground state, though where the hole pulls an empty level down, electrons can drift into it. Charges are Bader's, from critic2, and count the hole's own. They're only a rough guide to a shift, since a hole makes its atom's basin swell, and the border between two atoms of one element moves easily. So a species' gain of Bader electrons overstates what the hole draws from the slab, most of all where its atom is bonded to the surface. A bond here is a distance within about 0.4 Å of the sum of two covalent radii.", "scale": "The calculation gives only differences, so each functional is made to match one measured line of each element, which no shift depends on: Hf 4f7/2 at 14.2 eV from the Fermi level in hafnium (as given by the X-Ray Data Booklet), with HSE06 made to match r²SCAN on HfCl4 gas instead; N 1s at 405.52 eV in NH3 gas (as given by Jana and Herbert, 2023); C 1s at 290.84 eV in CH4 gas (as given by Wang and Chong, 2025); Al 2p3/2 at 72.7 eV from the Fermi level in aluminium (as given by Preobrajenski et al., 2021), with HSE06 made to match r²SCAN on AlCl3 gas instead. ", "known_errors": "Our lab check was on OH, water and small molecules on oxides, half of them on TiO₂. r²SCAN missed 14 measured shifts between two lines of one element in one sample by 0.30 eV on average, or 11% of their mean size (HSE06 by 0.31 eV and PBEsol by 0.29 eV), and by 1.1 at most, and had the right sign in 14 of the 14 of 0.2 eV or more. It missed 4 distances between lines of unlike elements by 0.34 eV on average, or 0.16% (HSE06 by 0.26 eV and PBEsol by 0.53 eV), and by 0.5 at most. That met our own marks. It had no case like this one, with such a species on this sort of substrate, so these values' errors may be larger. A transition metal's own line in a compound is less sure: r²SCAN missed 6 measured shifts of Ti, Cr, Fe and Co between gases by 0.45 eV on average, or 18% (HSE06 by 0.30 eV). The scale of Hf and Al is set in a metallic crystal, and carries over to other materials less well. On such scales r²SCAN's binding energies of gases were off from measurements by -0.1 to +0.1 eV for Sn, -1.2 to -0.3 eV for Ti, -1.1 to -0.3 eV for Cr, +0.3 to +0.4 eV for Fe and +0.2 to +0.9 eV for Co (at most 0.3%), and no other element was tested. A distance between such a line and another element's has that error too, and shifts between like compounds should be surer. On the molecules by which we chose the PAW files, r²SCAN's shifts differed on average from those of all-electron PySCF, whose whole core relaxes, by 0.04 eV for Hf (2%; 3 molecules; 0.25 eV in the final-state part alone), 0.04 eV for N (1%; 8 molecules; 0.02 eV in the final-state part alone), 0.05 eV for C (1%; 10 molecules; 0.03 eV in the final-state part alone) and 0.15 eV for Al (6%; 6 molecules; 0.09 eV in the final-state part alone). In tests on a few insulators and semiconductors, a line moved by 0.03 eV on average and 0.16 at most with the holes twice as far apart, at the same coverage (21 holes, in PBEsol); by 0.03 eV on average and 0.10 at most with a thicker slab (9 holes, in PBEsol); by 0.01 eV on average and 0.08 at most with a finer k-mesh (15 holes, in PBEsol); by 0.03 eV on average and 0.13 at most with a cutoff of 600 eV and exact projectors (9 holes, in r²SCAN). Between our thin slabs of one compound, the distance of the substrate's own lines from each other varies by up to about 0.4 eV (0.7 in SrTiO₃). No shift of a surface species from a free molecule was checked against measurements, and such a one also has the error of the face's vacuum level. The lines are for this coverage, and include the field of the species in the other cells. In three PBEsol tests outside metals, a quarter of the coverage moved a line by 0.14 to 0.37 eV, or 14 to 27% of the species' change to the vacuum level. A line also depends on its structure: bonds 0.02 Å shorter moved one molecule's Hf 4f by 0.22 eV.", "substrate": {"about": "Its own lines are of a hole on one atom near the clean slab's middle, which is only 6 Å under its outermost atoms, moved by their initial-state shifts to the mean of that element's atoms there.", "binding_energy_eV": {"Al 2p3/2": {"r²SCAN": 77.44, "HSE06": 77.36, "PBEsol": 77.21}, "N 1s": {"r²SCAN": 400.87, "HSE06": 400.94, "PBEsol": 400.94}}, "electronic_permittivity_in_the_slab's_middle_in_r²SCAN": 4.1, "change_of_the_vacuum_level_from_the_clean_face's_in_r²SCAN_eV": 0.62}, "lines": [{"line": "Hf 4f7/2", "atom": "Hf1", "which_is": "Hf in C6H18HfN3, bonded to 3 N, and to 2 N of the surface", "atoms_like_it_with_itself": 1, "bond_lengths_ang": {"N": [2.04, 2.08, 2.12], "surface N": [2.09, 2.4]}, "height_over_the_clean_face's_outermost_heavy_atom_ang": 1.6, "binding_energy_eV": {"r²SCAN": 19.05, "HSE06": 19.01, "PBEsol": 18.7}, "shifts": [{"from": "free Hf(NMe2)4's Hf bonded to 4 N", "eV": {"r²SCAN": -1.15, "HSE06": -1.18, "PBEsol": -1.21}, "initial-state_part_in_r²SCAN_eV": -0.31, "final-state_part_in_r²SCAN_eV": -0.84}], "in_r²SCAN": {"bader_charge_without_and_with_the_hole_e": [2.4, 2.4], "species'_gain_of_bader_electrons_with_the_hole": 0.31, "correction_for_the_hole's_images_already_included_eV": 4.36}}, {"line": "N 1s", "atom": "N2", "which_is": "N in C6H18HfN3, bonded to 2 C and Hf", "atoms_like_it_with_itself": 3, "bond_lengths_ang": {"C": [1.45, 1.46], "Hf": [2.12]}, "height_over_the_clean_face's_outermost_heavy_atom_ang": 2.0, "binding_energy_eV": {"r²SCAN": 401.4, "HSE06": 401.42, "PBEsol": 401.52}, "shifts": [{"from": "the substrate's own line", "eV": {"r²SCAN": 0.53, "HSE06": 0.48, "PBEsol": 0.57}, "initial-state_part_in_r²SCAN_eV": 0.03, "final-state_part_in_r²SCAN_eV": 0.5}, {"from": "free Hf(NMe2)4's N bonded to 2 C and Hf", "eV": {"r²SCAN": -1.56, "HSE06": -1.59, "PBEsol": -1.61}, "initial-state_part_in_r²SCAN_eV": -0.63, "final-state_part_in_r²SCAN_eV": -0.93}], "in_r²SCAN": {"bader_charge_without_and_with_the_hole_e": [-1.31, -1.2], "species'_gain_of_bader_electrons_with_the_hole": 0.15, "range_of_the_like_atoms'_initial-state_shifts_from_this_one_eV": [-0.24, 0.09], "correction_for_the_hole's_images_already_included_eV": 4.36}}, {"line": "C 1s", "atom": "C3", "which_is": "C in C6H18HfN3, bonded to 3 H and N", "atoms_like_it_with_itself": 6, "bond_lengths_ang": {"H": [1.09, 1.1, 1.1], "N": [1.45]}, "height_over_the_clean_face's_outermost_heavy_atom_ang": 2.8, "binding_energy_eV": {"r²SCAN": 289.44, "HSE06": 289.45, "PBEsol": 289.38}, "shifts": [{"from": "free Hf(NMe2)4's C bonded to 3 H and N (the mean of 8 such atoms, at 290.92 eV in r²SCAN, which lie from 290.85 to 290.98)", "eV": {"r²SCAN": -1.47, "HSE06": -1.49, "PBEsol": -1.51}, "initial-state_part_in_r²SCAN_eV": -0.56, "final-state_part_in_r²SCAN_eV": -0.91}], "in_r²SCAN": {"bader_charge_without_and_with_the_hole_e": [0.43, -0.76], "species'_gain_of_bader_electrons_with_the_hole": 0.12, "range_of_the_like_atoms'_initial-state_shifts_from_this_one_eV": [-0.31, 0.24], "correction_for_the_hole's_images_already_included_eV": 4.45}}, {"line": "N 1s", "atom": "N4", "which_is": "surface N bonded to 2 H and Al, and to Hf of the species", "atoms_like_it_with_itself": 1, "bond_lengths_ang": {"H": [1.02, 1.02], "Al": [1.87], "species Hf": [2.4]}, "hydrogen_bonds": ["donated to N, 2.26 Å from the H"], "height_over_the_clean_face's_outermost_heavy_atom_ang": 0.1, "binding_energy_eV": {"r²SCAN": 402.26, "HSE06": 402.3, "PBEsol": 402.19}, "shifts": [{"from": "the substrate's own line", "eV": {"r²SCAN": 1.4, "HSE06": 1.36, "PBEsol": 1.25}, "initial-state_part_in_r²SCAN_eV": 0.53, "final-state_part_in_r²SCAN_eV": 0.87}], "in_r²SCAN": {"bader_charge_without_and_with_the_hole_e": [-1.6, -1.41], "correction_for_the_hole's_images_already_included_eV": 4.15}}, {"line": "N 1s", "atom": "N5", "which_is": "surface N bonded to H and Al, and to Hf of the species", "atoms_like_it_with_itself": 1, "bond_lengths_ang": {"H": [1.02], "Al": [1.81], "species Hf": [2.09]}, "hydrogen_bonds": ["accepted from N, 2.28 Å from the H"], "height_over_the_clean_face's_outermost_heavy_atom_ang": 0.0, "binding_energy_eV": {"r²SCAN": 400.11, "HSE06": 400.15, "PBEsol": 400.21}, "shifts": [{"from": "the substrate's own line", "eV": {"r²SCAN": -0.76, "HSE06": -0.79, "PBEsol": -0.73}, "initial-state_part_in_r²SCAN_eV": -0.89, "final-state_part_in_r²SCAN_eV": 0.13}], "in_r²SCAN": {"bader_charge_without_and_with_the_hole_e": [-1.77, -1.43], "correction_for_the_hole's_images_already_included_eV": 4.17}}], "agreement_of_the_functionals": {"shifts_whose_sign_they_agree_on": 6, "shifts_whose_sign_they_disagree_on": 0, "their_mean_span": "0.08 eV, or 7% of the shifts' mean size"}, "clean_face's_top_atoms'_binding_energies_in_r²SCAN_eV": ["N bonded to 2 H and Al, 0.0 Å deep: 401.86", "N bonded to H and 3 Al, 1.8 Å deep: 401.85", "N bonded to 4 Al, 2.7 Å deep: 400.91"], "structure": {"about": "In Å, with z along the outward normal. The atoms with lines are numbered, and the rest of the species and the slab's nearest atoms follow.", "cell_ang": [[10.556, 0.0, 0.0], [-4.685, 8.773, 0.0], [0.0, 0.0, 29.0]], "atoms": ["Hf1 0.00 0.00 0.00", "N2 1.81 -1.05 0.33", "C3 -1.52 2.43 1.15", "N4 1.31 1.27 -1.56", "N5 -1.30 -0.32 -1.60", "C 1.74 -2.28 1.12", "C 3.14 -0.51 0.48", "H 1.78 -2.08 2.21", "H 0.83 -2.84 0.92", "H 2.59 -2.95 0.91", "H 3.26 0.46 -0.02", "H 3.90 -1.18 0.06", "H 3.41 -0.36 1.54", "C 0.85 2.61 1.43", "N -0.24 1.79 0.96", "H 1.81 2.10 1.30", "H 0.76 2.85 2.50", "H 0.90 3.58 0.90", "H -2.33 1.80 0.77", "H -1.73 2.63 2.22", "H -1.57 3.40 0.63", "C -1.73 -2.44 0.94", "N -1.20 -1.14 1.27", "C -1.47 -0.83 2.66", "H -1.51 -2.71 -0.10", "H -1.31 -3.23 1.58", "H -2.83 -2.49 1.07", "H -1.07 0.16 2.91", "H -2.55 -0.83 2.87", "H -1.01 -1.57 3.34", "H 2.31 1.16 -1.42", "H -2.17 -0.38 -1.08", "H 1.10 2.15 -1.09", "Al -1.70 0.09 -3.32", "Al 1.00 1.57 -3.38", "H -1.59 5.65 -0.92", "H 1.15 7.20 -0.85", "H 2.69 6.89 -1.28", "H -0.48 -2.24 -2.52", "H -2.75 4.07 -1.31", "H -4.30 4.26 -0.85", "H 3.52 2.86 -0.85", "H -0.01 5.58 -1.34", "H 2.28 -0.93 -2.44", "N 4.10 2.54 -1.62", "N -0.95 5.38 -1.66", "H -0.14 3.60 -2.55", "N 0.10 3.23 -3.48", "H -2.82 2.10 -2.51", "N -0.08 0.32 -4.29", "H 4.99 0.64 -2.50", "N 1.74 6.89 -1.62", "N 2.65 1.79 -4.28", "N -2.62 1.76 -3.46"]}, "run_times": ["the ground state of a slab in VASP, in PBEsol and then r²SCAN and then HSE06, with its answer to a field (171 atoms): 1,614 s on 16 vCPUs (AMD EPYC).", "a core hole of a slab in VASP, in PBEsol and then r²SCAN and then HSE06, 5 runs (171 atoms): 654 to 1,087 s each on 16 vCPUs (AMD EPYC, Intel Xeon)."]}